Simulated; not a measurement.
{"formula": "AgHg2InS4", "space_group": "I-42m", "property": "Seebeck coefficient against doping and temperature", "of": {"carriers": "holes"}, "method": {"name": "Boltzmann equation at a constant relaxation time, on HSE06's bands with spin–orbit coupling, as our own script fitted them to its levels and r²SCAN's", "program": "The DFT code and BoltzTraP2 26.3.1", "known_error": "In our tests on 16 doped crystals with gaps under 1 eV in r²SCAN, it missed 66 measured coefficients by 20 μV/K in the median, and nine in ten by under 70."}, "notes": ["BoltzTraP2 interpolated the bands from 147 k-points that symmetry leaves distinct, and misses further points near the edges by about 4 meV.", "Each mass is that of one parabolic band with as many holes and the same conductivity or Seebeck coefficient. Those are of the holes alone, and count the undoped crystal's own among them.", "The values without an axis are for grains of all orientations side by side.", "While one sign of carrier conducts, the coefficient depends on how the relaxation time changes with energy, and not on its length. The second set of values has scattering in proportion to the density of states, which in doped crystals missed measurements by more, nearly always falling short, and sometimes had the wrong sign.", "Doping only moves the Fermi level in the static crystal's bands, which is crude at 10²¹ per cm³. Phonon drag and polarons are left out, and whether the crystal can be so doped or so heated isn't calculated.", "The remaining notes are on the crystal's structure and ground state.", "r²SCAN+rVV10 puts Cu's and Ag's filled d levels too high, so such a compound's gap is typically 0.6 to 1.1 eV too narrow, and can close."], "caution": "Some of these results are doubtful; see the notes after them.", "values": {"net_doping_per_cm3": [1e+18, 1e+19, 1e+20, 1e+21], "seebeck_coefficient_microvolt_per_K": {"300 K": [518, 328, 172, 62], "600 K": [657, 460, 272, 113], "900 K": [612, 522, 328, 150]}, "seebeck_coefficient_with_scattering_by_density_of_states_microvolt_per_K": {"300 K": [394, 208, 84, 35], "600 K": [539, 348, 176, 64], "900 K": [-415, 376, 240, 91]}, "seebeck_coefficient_by_axis_microvolt_per_K": {"a": {"300 K": [542, 347, 176, 61], "600 K": [662, 464, 273, 111], "900 K": [611, 522, 328, 148]}, "c": {"300 K": [486, 299, 165, 62], "600 K": [648, 452, 268, 115], "900 K": [614, 521, 328, 154]}}, "conductivity_over_relaxation_time_1e18_per_ohm_m_s": {"300 K": [0.035, 0.34, 3.2, 30], "600 K": [0.031, 0.31, 3.1, 29], "900 K": [0.032, 0.29, 2.9, 27]}, "conductivity_over_relaxation_time_by_axis_1e18_per_ohm_m_s": {"a": {"300 K": [0.031, 0.31, 3.1, 30], "600 K": [0.03, 0.3, 3.0, 28], "900 K": [0.031, 0.29, 2.8, 26]}, "c": {"300 K": [0.044, 0.41, 3.3, 30], "600 K": [0.033, 0.33, 3.2, 29], "900 K": [0.033, 0.3, 3.0, 28]}}, "undoped_seebeck_coefficient_microvolt_per_K": {"600 K": -561, "900 K": -361}, "undoped_seebeck_coefficient_with_scattering_by_density_of_states_microvolt_per_K": {"600 K": -743, "900 K": -483}, "undoped_seebeck_coefficient_by_axis_microvolt_per_K": {"a": {"600 K": -565, "900 K": -363}, "c": {"600 K": -552, "900 K": -356}}, "undoped_conductivity_over_relaxation_time_1e18_per_ohm_m_s": {"600 K": 0.00068, "900 K": 0.024}, "undoped_conductivity_over_relaxation_time_by_axis_1e18_per_ohm_m_s": {"a": {"600 K": 0.00067, "900 K": 0.024}, "c": {"600 K": 0.00069, "900 K": 0.025}}, "undoped_carriers_of_each_sign_per_cm3": {"600 K": 2800000000000000.0, "900 K": 1.1e+17}, "fermi_level_below_the_valence_band_top_eV": {"300 K": [-0.08, -0.02, 0.06, 0.22], "600 K": [-0.24, -0.12, 0.01, 0.2], "900 K": [-0.42, -0.24, -0.06, 0.17]}, "conductivity_mass_in_electron_masses": {"300 K": [0.8, 0.82, 0.89, 0.94], "600 K": [0.9, 0.91, 0.92, 0.98], "900 K": [0.97, 0.97, 0.98, 1.0]}, "seebeck_mass_in_electron_masses": {"300 K": [1.2, 1.3, 1.6, 2.1], "600 K": [1.8, 1.8, 1.9, 2.1], "900 K": [1.9, 1.9, 2.0, 2.0]}, "highest_power_factor_over_relaxation_time_1e10_W_per_m_K2_s": {"300 K": 13, "600 K": 37, "900 K": 61}, "doping_at_that_power_factor_per_cm3": {"300 K": 5e+20, "600 K": 7e+20, "900 K": 1e+21}, "seebeck_coefficient_at_that_power_factor_microvolt_per_K": {"300 K": 93, "600 K": 131, "900 K": 150}, "with_a_coefficient_of_at_least_100_microvolt_per_K": {"highest_power_factor_over_relaxation_time_1e10_W_per_m_K2_s": {"300 K": 13}, "doping_at_that_power_factor_per_cm3": {"300 K": 4e+20}, "seebeck_coefficient_at_that_power_factor_microvolt_per_K": {"300 K": 100}}, "gap_of_these_bands_eV": 0.9}, "structure": {"cell": {"a": 5.88, "c": 11.528}, "sites": [["Ag", "2a", 0, 0, 0], ["Hg", "4d", 0, 0.5, 0.25], ["In", "2b", 0, 0, 0.5], ["S", "8i", 0.2457, 0.2457, 0.379]], "relaxed_in": "r²SCAN+rVV10", "starting_structure": "a calculated one from the Alexandria database"}, "ground_state": {"method": "r²SCAN+rVV10", "program": "dft", "energy_above_hull_meV_per_atom": 23, "magnetic_order": "none"}, "notes_on_the_results": {"notes": ["The bands are r²SCAN's, corrected by a fit to HSE06's own levels at 52 k-points. Near the edges the fit misses a point that is left out of it by about 5 meV, on average.", "The bands have a gap of 0.90 eV, against a gap of 0.24 eV in r²SCAN with spin–orbit coupling. HSE06 was made self-consistent on a thin k-mesh, which can widen a narrow gap by about 0.05 eV.", "Within 0.3 eV of their top, the valence bands have maxima at Γ (one valley), at Γ (one valley, 0.09 eV lower) and at Γ (one valley, 0.12 eV lower).", "The undoped crystal's own electrons and holes change the coefficient by 10 μV/K or more up to 10¹⁸ per cm³ at 900 K, and the second set's often at heavier doping and lower temperature too. Those values hang on the gap, and on giving electrons and holes the same relaxation time.", "The undoped values hang on the gap, and the coefficient above all on the assumption that electrons and holes have the same relaxation time. At 600 K they hold only for a perfect crystal, since a real one's defects can outnumber so few carriers. At 300 K the gap is too wide for the sums to give them.", "The highest power factor is sought among the dopings of 10¹⁷ to 10²¹ per cm³ that give the coefficient the carriers' own sign, and leave the Fermi level within 0.5 eV of the gap. At 900 K it is still rising at one of those limits. At 300 K its coefficient is under 100 μV/K in size, so the carriers' own conduction of heat would leave a poor thermoelectric."]}, "run_times": {"this_property": ["r²SCAN single point, 2 runs (8 atoms): 11 s (75 k-points) and 14 s (200 k-points) on 4 vCPUs (AMD EPYC).", "r²SCAN single point with band energies, 3 runs (8 atoms, 147 k-points): from 12 s (bands at 3 k-points) to 31 s (bands at 70 k-points) on 4 vCPUs (AMD EPYC), summing to 57 s.", "r²SCAN+SOC single point with band energies, 5 runs (8 atoms, 5×5×5 k-mesh): from 10 s (bands at 5 k-points) to 26 s (bands at 70 k-points) on 16 vCPUs (AMD EPYC), summing to 86 s.", "r²SCAN+SOC single point with band energies (8 atoms, 5×5×5 k-mesh, bands at 4 k-points): 21 s on 4 vCPUs (AMD EPYC).", "Gaussian-process model of a hybrid's correction to the bands, 3 runs: 1 to 2 s each on 4 vCPUs (AMD EPYC), summing to 4 s.", "HSE06+SOC single point with band energies, 2 runs (8 atoms, 16 k-points, light settings): 2.8 min (bands at 27 k-points) and 2.8 min (bands at 20 k-points) on 16 vCPUs (AMD EPYC).", "BoltzTraP2, band interpolation and Boltzmann transport (8 atoms, 10 bands, 147 irreducible k-points): 8 s on 4 vCPUs (AMD EPYC).", "BoltzTraP2, band interpolation and search for valleys (8 atoms, 10 bands, 147 irreducible k-points): 9 s on 4 vCPUs (AMD EPYC).", "Together these used 2.0 vCPU-hours."]}}